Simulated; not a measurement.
{"formula": "Ca3PbO", "space_group": "Pm-3m", "property": "surface energy and band edges", "of": {"face": "(1 0 0)", "termination": "half a plane of Ca2O, with CaPb at 2.42 Å beneath it as cut"}, "method": {"name": "r²SCAN on a slab, with HSE06 for the band edges that are marked so", "program": "dft", "known_error": "In our tests on ten faces, ionisation energies were on average 0.4 eV off in HSE06 and 0.8 in r²SCAN, and up to 1.1 and 1.7 too low (MgO), and seven faces' affinities 0.3 and 0.4 eV off on average, and up to 0.9 and 1.2; the surface energy is untested."}, "notes": ["The band edges given are the crystal's own.", "The surface stress is rough: in our test on one face of a metal, it went from 0.8 to 1.9 N/m with the mesh and the thickness.", "The cut leaves half of one plane on each side, and a face that ends in a whole plane can have very different values.", "The cut breaks 17.1 Ca–Pb (3.42 Å) and 8.5 Ca–O (2.42 Å) bonds per nm², for the two new faces together.", "The slab is bare and stoichiometric. A learned potential (PET-OMat) chose its cut and starting positions, from which r²SCAN relaxed it, with its middle held. A reconstruction may have been missed.", "The remaining notes are on the crystal's structure and ground state.", "Without spin–orbit coupling, the gap in r²SCAN of a compound of Pb, Bi or Po can be far wider than the real one, as it is in PbTe and Bi₂Te₃.", "With spin–orbit coupling a gap in r²SCAN is usually too narrow, so it needn't be nearer the real one than the gap without."], "caution": "Some of these results are doubtful; see the notes after them.", "structure": {"cell": {"a": 4.837}, "sites": [["Ca", "3c", 0, 0.5, 0.5], ["Pb", "1a", 0, 0, 0], ["O", "1b", 0.5, 0.5, 0.5]], "relaxed_in": "r²SCAN", "starting_structure": "a measured one from the Crystallography Open Database", "slab": {"atoms": 50, "thickness_A": 24.2, "surface_cell": {"a": 4.84, "b": 9.67, "gamma": 90.0}}}, "values": {"surface_energy_J_per_m2": 1.06, "ionisation_energy_eV": 1.7, "electron_affinity_eV": 1.51, "ionisation_energy_hse06_eV": 1.69, "electron_affinity_hse06_eV": 1.28, "work_function_eV": 1.85, "gap_at_face_eV": 0.0, "tensile_surface_stress_averaged_over_directions_N_per_m": 0.4, "outer_atoms_move_out_from_slab_middle_A": {"Ca": -0.19, "O": -0.17}}, "measured": ["Measured on Ca3PbO (Pm-3m): work function 3.5 eV (single crystal, (001) face, UPS)."], "ground_state": {"method": "r²SCAN", "program": "dft", "energy_above_hull_meV_per_atom": 0, "magnetic_order": "none"}, "notes_on_the_results": {"notes": ["Those differ slightly, which adds to the error of any difference between the runs, and can by itself fail a check.", "The ionisation energy lies outside the usual range, so it may be wrong.", "The face has states of its own at the Fermi level. Moments or a larger reconstruction could open a gap and lower the energy.", "In the slab's middle the Fermi level lies 0.2 eV under the crystal's gap. In a thick crystal, charge would pass between the face and the inside and bend the bands, so the ionisation energy and the affinity may be too low by about as much.", "HSE06 was run on a mesh that is coarse for a slab with no gap, so its band edges are less sure.", "The values leave out spin–orbit coupling, which takes the crystal's gap from 0.19 to 0.00 eV, and can move both band edges. If it inverts the bands, the real face may have states that cross the gap.", "Another cut of this face, which the learned potential puts about as low or lower, wasn't calculated to the end or failed a check."]}, "run_times": {"this_property": ["The learned potential PET-OMat, first guess at the structure, which DFT may not use (5 atoms): 8 s on 4 vCPUs (AMD EPYC).", "The learned potential PET-OMat, screening and relaxations of candidate slabs, 3 runs (at most 128 atoms): from 34 s (1 face) to 1.9 min (7 faces) on 16 vCPUs (AMD EPYC), summing to 3.1 min.", "r²SCAN single point, 8 runs: from 8 s (5 atoms, 252 k-points) to 67 s (25 atoms, 36 k-points, cell with vacuum) on 4 vCPUs (Intel Xeon), summing to 4.0 min.", "r²SCAN single point, 9 runs: from 14 s (10 atoms, 1,008 k-points) to 56 s (80 atoms, 15 k-points, cell with vacuum) on 16 vCPUs, summing to 4.0 min.", "r²SCAN relaxation in a fixed cell, 7 runs (cell with vacuum): from 36 s (30 atoms, 15 k-points, 5 steps) to 97 s (50 atoms, 32 k-points, 6 steps) on 16 vCPUs, summing to 6.2 min.", "r²SCAN single point, 2 runs (72 k-points, cell with vacuum): 72 s (30 atoms) and 7.2 min (50 atoms) on 16 vCPUs.", "r²SCAN single point (30 atoms, 15 k-points, cell with vacuum): 3.5 min on 4 vCPUs (Intel Xeon).", "HSE06 single point (5 atoms, 128 k-points): 9 s on 16 vCPUs (AMD EPYC).", "HSE06 single point with band energies (5 atoms, 128 k-points, bands at 2 k-points): 13 s on 16 vCPUs (AMD EPYC).", "r²SCAN single point with band energies, 2 runs (5 atoms, bands at 1 k-point): 6 s (128 k-points) and 7 s (256 k-points) on 4 vCPUs (Intel Xeon).", "r²SCAN single point with band energies, 2 runs (cell with vacuum): 45 s (35 atoms, 30 k-points, bands at 22 k-points) and 2.2 min (80 atoms, 15 k-points, bands at 14 k-points) on 16 vCPUs (AMD EPYC).", "HSE06 single point (30 atoms, 15 k-points, cell with vacuum): 17 min on 16 vCPUs (AMD EPYC).", "HSE06 single point, 2 runs (cell with vacuum): 42 s (25 atoms, 12 k-points) and 3.4 min (60 atoms, 6 k-points) on 16 vCPUs (AMD EPYC).", "Together these used 13 vCPU-hours.", "These runs were for 5 cuts of its faces together."]}}